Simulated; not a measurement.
{"formula": "Ca3Lu4O9", "space_group": "R3", "property": "shifts of the vibrations at Γ with pressure", "method": {"name": "harmonic modes at Γ, from force constants by perturbation theory in r²SCAN, in cells with 2% less and more volume, with the shape and atoms relaxed", "program": "The DFT code, with our own scripts for the modes and their slopes", "known_error": "In our tests on 14 insulators without moments, half of 62 measured slopes, all under 10 cm⁻¹ per GPa, were met within 0.4, and nine in ten within 1.1."}, "notes": ["A Grüneisen parameter is −d ln ν/d ln V, and a slope is that times the frequency over the bulk modulus, both at zero pressure and 0 K.", "In our tests, two codes' Grüneisen parameters differed by up to 0.15 for lines above 170 cm⁻¹, and mostly by up to 0.4 for those from 90 to 150, and none under 90 was compared. For a line near 90 cm⁻¹ that pressure softens fast, they were −5.9 and −4.4.", "Polar modes are taken at their transverse frequencies.", "The remaining notes are on the crystal's structure and ground state.", "The gap in r²SCAN is typically 20 to 30% too narrow, by our tests."], "values": {"highest_mode_slope_cm-1_per_GPa": 5.8, "highest_mode_gruneisen_parameter": 1.15, "least_gruneisen_parameter_of_modes_from_50_cm-1": 1.03, "modes": [{"frequency_cm-1": 83, "symmetry": "E", "allowed_in": "Raman and infrared", "gruneisen_parameter": 2.3, "slope_cm-1_per_GPa": 1.4, "kinetic_energy_and_motion": "Lu 72%, O 16%"}, {"frequency_cm-1": 98, "symmetry": "A", "allowed_in": "Raman and infrared", "gruneisen_parameter": 1.9, "slope_cm-1_per_GPa": 1.4, "kinetic_energy_and_motion": "Lu 70%, Ca 28%"}, {"frequency_cm-1": 113, "symmetry": "E", "allowed_in": "Raman and infrared", "gruneisen_parameter": 1.7, "slope_cm-1_per_GPa": 1.4, "kinetic_energy_and_motion": "Lu 71%, O 16%"}, {"frequency_cm-1": 146, "symmetry": "A", "allowed_in": "Raman and infrared", "gruneisen_parameter": 1.3, "slope_cm-1_per_GPa": 1.4, "kinetic_energy_and_motion": "Lu 57%, Ca 38%"}, {"frequency_cm-1": 150, "symmetry": "A", "allowed_in": "Raman and infrared", "gruneisen_parameter": 1.8, "slope_cm-1_per_GPa": 2.0, "kinetic_energy_and_motion": "Lu 53%, Ca 46%"}, {"frequency_cm-1": 152, "symmetry": "E", "allowed_in": "Raman and infrared", "gruneisen_parameter": 2.5, "slope_cm-1_per_GPa": 2.8, "kinetic_energy_and_motion": "O 44%, Lu 37%, Ca 19%; stretches Ca–O"}, {"frequency_cm-1": 168, "symmetry": "E", "allowed_in": "Raman and infrared", "gruneisen_parameter": 1.7, "slope_cm-1_per_GPa": 2.2, "kinetic_energy_and_motion": "Lu 50%, O 38%; stretches Ca–O"}, {"frequency_cm-1": 172, "symmetry": "A", "allowed_in": "Raman and infrared", "gruneisen_parameter": 1.74, "slope_cm-1_per_GPa": 2.2, "kinetic_energy_and_motion": "Ca 81%; stretches Ca–O"}, {"frequency_cm-1": 196, "symmetry": "E", "allowed_in": "Raman and infrared", "gruneisen_parameter": 1.27, "slope_cm-1_per_GPa": 1.9, "kinetic_energy_and_motion": "O 43%, Lu 34%, Ca 23%; stretches Ca–O"}, {"frequency_cm-1": 198, "symmetry": "A", "allowed_in": "Raman and infrared", "gruneisen_parameter": 1.46, "slope_cm-1_per_GPa": 2.2, "kinetic_energy_and_motion": "Lu 68%, Ca 18%"}, {"frequency_cm-1": 222, "symmetry": "A", "allowed_in": "Raman and infrared", "gruneisen_parameter": 1.4, "slope_cm-1_per_GPa": 2.3, "kinetic_energy_and_motion": "Ca 36%, O 33%, Lu 31%"}, {"frequency_cm-1": 227, "symmetry": "E", "allowed_in": "Raman and infrared", "gruneisen_parameter": 1.03, "slope_cm-1_per_GPa": 1.8, "kinetic_energy_and_motion": "Ca 49%, O 26%, Lu 25%"}, {"frequency_cm-1": 238, "symmetry": "E", "allowed_in": "Raman and infrared", "gruneisen_parameter": 1.07, "slope_cm-1_per_GPa": 1.9, "kinetic_energy_and_motion": "Ca 46%, O 30%, Lu 24%"}, {"frequency_cm-1": 247, "symmetry": "A", "allowed_in": "Raman and infrared", "gruneisen_parameter": 1.11, "slope_cm-1_per_GPa": 2.0, "kinetic_energy_and_motion": "O 53%, Lu 25%, Ca 22%"}, {"frequency_cm-1": 277, "symmetry": "E", "allowed_in": "Raman and infrared", "gruneisen_parameter": 1.42, "slope_cm-1_per_GPa": 3.0, "kinetic_energy_and_motion": "Ca 70%, O 29%"}, {"frequency_cm-1": 283, "symmetry": "E", "allowed_in": "Raman and infrared", "gruneisen_parameter": 1.61, "slope_cm-1_per_GPa": 3.4, "kinetic_energy_and_motion": "O 64%, Ca 32%; stretches Ca–O"}, {"frequency_cm-1": 299, "symmetry": "A", "allowed_in": "Raman and infrared", "gruneisen_parameter": 1.32, "slope_cm-1_per_GPa": 2.9, "kinetic_energy_and_motion": "O 96%; stretches Ca–O"}, {"frequency_cm-1": 313, "symmetry": "A", "allowed_in": "Raman and infrared", "gruneisen_parameter": 1.03, "slope_cm-1_per_GPa": 2.4, "kinetic_energy_and_motion": "O 90%"}, {"frequency_cm-1": 360, "symmetry": "E", "allowed_in": "Raman and infrared", "gruneisen_parameter": 1.86, "slope_cm-1_per_GPa": 5.0, "kinetic_energy_and_motion": "O 87%; stretches Ca–O and Lu–O"}, {"frequency_cm-1": 362, "symmetry": "A", "allowed_in": "Raman and infrared", "gruneisen_parameter": 1.56, "slope_cm-1_per_GPa": 4.2, "kinetic_energy_and_motion": "O 97%; stretches Ca–O"}, {"frequency_cm-1": 394, "symmetry": "E", "allowed_in": "Raman and infrared", "gruneisen_parameter": 1.36, "slope_cm-1_per_GPa": 4.0, "kinetic_energy_and_motion": "O 97%; stretches Ca–O"}, {"frequency_cm-1": 402, "symmetry": "E", "allowed_in": "Raman and infrared", "gruneisen_parameter": 1.46, "slope_cm-1_per_GPa": 4.4, "kinetic_energy_and_motion": "O 98%; stretches Lu–O"}, {"frequency_cm-1": 424, "symmetry": "A", "allowed_in": "Raman and infrared", "gruneisen_parameter": 1.17, "slope_cm-1_per_GPa": 3.7, "kinetic_energy_and_motion": "O 95%; stretches Ca–O and Lu–O"}, {"frequency_cm-1": 460, "symmetry": "E", "allowed_in": "Raman and infrared", "gruneisen_parameter": 1.67, "slope_cm-1_per_GPa": 5.8, "kinetic_energy_and_motion": "O 98%; stretches Lu–O"}, {"frequency_cm-1": 472, "symmetry": "A", "allowed_in": "Raman and infrared", "gruneisen_parameter": 1.3, "slope_cm-1_per_GPa": 4.6, "kinetic_energy_and_motion": "O 96%; stretches Lu–O"}, {"frequency_cm-1": 497, "symmetry": "E", "allowed_in": "Raman and infrared", "gruneisen_parameter": 1.63, "slope_cm-1_per_GPa": 6.1, "kinetic_energy_and_motion": "O 99%; stretches Lu–O"}, {"frequency_cm-1": 519, "symmetry": "E", "allowed_in": "Raman and infrared", "gruneisen_parameter": 1.68, "slope_cm-1_per_GPa": 6.5, "kinetic_energy_and_motion": "O 99%; stretches Lu–O"}, {"frequency_cm-1": 542, "symmetry": "A", "allowed_in": "Raman and infrared", "gruneisen_parameter": 1.14, "slope_cm-1_per_GPa": 4.6, "kinetic_energy_and_motion": "O 99%; stretches Lu–O"}, {"frequency_cm-1": 612, "symmetry": "A", "allowed_in": "Raman and infrared", "gruneisen_parameter": 1.21, "slope_cm-1_per_GPa": 5.5, "kinetic_energy_and_motion": "O 96%; stretches Lu–O"}, {"frequency_cm-1": 670, "symmetry": "A", "allowed_in": "Raman and infrared", "gruneisen_parameter": 1.15, "slope_cm-1_per_GPa": 5.8, "kinetic_energy_and_motion": "O 98%; stretches Lu–O"}], "bulk_modulus_GPa": 134, "percent_change_of_axes_for_1_percent_of_volume": {"a": 0.33, "c": 0.33}}, "structure": {"cell": {"a": 5.705, "c": 24.493}, "sites": [["Ca", "3a", 0, 0, 0], ["Ca", "3a", 0, 0, 0.1749], ["Ca", "3a", 0, 0, 0.5614], ["Lu", "3a", 0, 0, 0.3054], ["Lu", "3a", 0, 0, 0.4308], ["Lu", "3a", 0, 0, 0.7431], ["Lu", "3a", 0, 0, 0.8702], ["O", "9b", 0.0246, 0.7167, 0.3701], ["O", "9b", 0.0585, 0.3444, 0.4793], ["O", "9b", 0.0575, 0.7159, 0.919]], "relaxed_in": "r²SCAN", "starting_structure": "a guess, made by putting other elements into another crystal's structure, and relaxing or resizing it with learned potentials"}, "ground_state": {"method": "r²SCAN", "program": "dft", "energy_above_hull_meV_per_atom": 96, "magnetic_order": "none"}, "notes_on_the_results": {"notes": ["A separate calculation of its harmonic spectrum, by frozen waves, found no imaginary mode at its own wavevectors."]}, "run_times": {"this_property": ["r²SCAN relaxation in a fixed cell, 5 runs (16 atoms, 196 k-points): from 9 s (1 step) to 30 s (5 steps) on 16 vCPUs (AMD EPYC), summing to 1.9 min.", "r²SCAN DFPT Γ-point phonons with their ground state, 3 runs (16 atoms, 49 k-points): 33 to 43 s each on 16 vCPUs (Intel Xeon), summing to 1.9 min.", "Together these used 61 vCPU-minutes."]}}